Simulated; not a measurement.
{"formula": "LiAgPtCl6", "space_group": "P-31c", "property": "relaxed structure and formation energy", "method": {"name": "r²SCAN", "program": "dft", "known_error": "On oxides and halides in our tests, it missed measured formation enthalpies by 0.07 eV per atom and volumes by 1% on average. Its competing phases and elements may have used any of our builds. Put on one zero, their energies agreed within 0.13 meV per atom in nine of ten, but about one magnetic run in fifty ended in another state."}, "notes": ["A learned potential took the relaxation's first steps, and DFT finished it. No distortion of lower symmetry was looked for, except any that an order of spins or orbitals brings, so the crystal may be unstable against one.", "The values with spin–orbit coupling rest on a further run, with no atom moved. All the others leave it out.", "The hull is built from a list of measured and predicted phases of these elements, in the same method. Most of those were relaxed by a learned potential and then loosely by DFT, which in a few left the potential's cell as it was.", "In our tests the cohesive energies of 22 transition metals missed by 0.4 eV per atom on average, and a compound carries its elements' errors in proportion.", "The formation energy is relative to bcc Li, fcc Ag, fcc Pt and Cl₂ molecules.", "Our list of phases has no other structure of this formula, so none was compared.", "r²SCAN puts Cu's and Ag's filled d levels too high, so such a compound's gap is typically 1 to 2 eV too narrow, and can close."], "structure": {"cell": {"a": 6.262, "c": 11.66}, "sites": [["Li", "2c", "1/3", "2/3", 0.25], ["Ag", "2b", 0, 0, 0], ["Pt", "2d", "2/3", "1/3", 0.25], ["Cl", "12i", 0.0227, 0.3667, 0.6339]], "relaxed_in": "r²SCAN", "before_relaxation": {"source": "a calculated one from the Alexandria database", "space_group": "P-31c", "cell": {"a": 6.339, "c": 11.779}, "sites": [["Li", "2c", "1/3", "2/3", 0.25], ["Ag", "2b", 0, 0, 0], ["Pt", "2d", "2/3", "1/3", 0.25], ["Cl", "12i", 0.0234, 0.3685, 0.6344]]}}, "values": {"formation_energy_eV_per_atom": -0.979, "energy_above_hull_meV_per_atom": 17, "cohesive_energy_eV_per_atom": 2.97, "band_gap_eV": 1.53, "gap_is_direct": false, "least_direct_gap_eV": 1.61, "density_g_per_cm3": 4.38, "volume_Å3_per_atom": 22.0, "magnetic_order": "none", "formation_energy_with_spin_orbit_eV_per_atom": -0.985, "band_gap_with_spin_orbit_eV": 1.52, "least_direct_gap_with_spin_orbit_eV": 1.59, "dimensions_of_bonding": 3, "is_polar": false, "nearest_neighbours_Å": {"Pt–Cl": 2.34, "Li–Cl": 2.53, "Ag–Cl": 2.72}, "neighbours": {"Li": "6 Cl at 2.53 Å [LiCl₆ octahedron, angles 80 to 94°]", "Ag": "6 Cl at 2.72 Å [AgCl₆ octahedron]", "Pt": "6 Cl at 2.34 Å [PtCl₆ octahedron]", "Cl": "1 Pt at 2.34 Å, 1 Li at 2.53 Å and 1 Ag at 2.72 Å"}, "shortest_distances_of_other_pairs_Å": {"Li–Pt": 3.62}, "lowest_mixture_of_other_formulas": [{"formula": "Ag2PtCl6", "space_group": "R-3", "share_of_atoms": 0.5, "formation_energy_eV_per_atom": -0.676, "structure_is_by_analogy": true}, {"formula": "Li2PtCl6", "space_group": "R-3", "share_of_atoms": 0.5, "formation_energy_eV_per_atom": -1.317, "structure_is_from": "our own calculations"}], "energy_above_that_mixture_meV_per_atom": 17}, "notes_on_the_results": {"notes": ["Through its 6 Cl, Li shares edges with 3 Pt, and corners with 6 Ag. Through its 6 Cl, Ag shares corners with 6 Li and 6 Pt. Through its 6 Cl, Pt shares edges with 3 Li, and corners with 6 Ag.", "The relaxed crystal is itself among the listed phases, one from Alexandria.", "No moments survive from a start with parallel spins.", "The band gap is indirect, from Γ to a point near k = (0.43, −0.19, 0.33). The least direct gap lies at a point near k = (0.61, −0.26, 0.32). Here k is in the reciprocal axes of the conventional cell."]}, "run_times": {"relaxation_and_ground_state": ["The learned potential PET-MAD, first guess at the structure, which DFT may not use (18 atoms): 10 s on 4 vCPUs (AMD EPYC).", "r²SCAN single point, 3 runs (18 atoms): from 22 s (32 k-points) to 31 s (32 k-points, spin-polarised) on 4 vCPUs (Intel Xeon), summing to 83 s.", "r²SCAN relaxation (18 atoms, 32 k-points, 5 steps): 22 s on 4 vCPUs (Intel Xeon).", "r²SCAN single point with band energies, 3 runs (18 atoms, 32 k-points): from 9 s (bands at 42 k-points) to 16 s (bands at 60 k-points) on 16 vCPUs (Intel Xeon), summing to 35 s.", "r²SCAN+SOC single point with band energies (18 atoms, 32 k-points, bands at 10 k-points): 17 s on 16 vCPUs (Intel Xeon).", "Together these used 22 vCPU-minutes."]}}